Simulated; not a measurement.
{"property": "the equilibrium shape of a monolayer island, and the repulsion between steps, from series of vicinal faces", "crystal": "fcc Ni", "terrace": "(111)", "series": ["Steps on Ni(111), by the step's direction"], "method": "Plane-wave PAW DFT in VASP 6.6.1, in r²SCAN+rVV10, PBEsol, RPBE and LDA, with the dataset Ni (made for PBE), a cutoff of 400 eV and 0.3 eV of first-order Methfessel–Paxton smearing, from which the energies are extrapolated to none. In rVV10, b is 11.95. PBEsol relaxed the atoms, keeping their symmetry, until no force passed 0.010 eV/Å, with rough real-space projectors and 14 to 57 k-points in the whole zone. Each method's energy is a single point on that structure, stretched to the method's own bulk lattice, on 72 to 297 k-points in PBEsol and as dense a mesh in the others. Each slab's energy includes a small correction for the truncation of its Ewald sum. The runs began ferromagnetic, with collinear spins. There is no spin–orbit, zero-point or thermal term. No reconstruction was tried, though some real faces and edges have one. The slabs are about 18 Å thick.", "definitions": "A step's energy is that of a vicinal face, which is a regular staircase of steps one layer high, less that of its terraces, from flat slabs, for each length of step. Where an edge can end in several ways the lowest counts. Elastic and dipolar forces between steps add a strength over the squared width to the lone step's energy. The fit takes that form. Its ± adds in quadrature its standard error, from few points, and its change when the terraces' energy comes from the two flat slabs of the nearest thicknesses in place of a line through all. It leaves out other errors that the points share. These terraces are narrow, and electronic interactions, which can have either sign, may outweigh that term, so a strength isn't resolved if it's within about three errors of zero, or if the energies change little more with the width than in the numerical checks. The ratios and the shape use each step's widest terraces, and not the fit. The shape is Wulff's construction for a large island one layer high at 0 K, from these directions alone. At real temperatures kinks round its corners.", "known_errors": "This method missed our check against eight ratios of step energies from measured island shapes, which are at finite temperature. r²SCAN+rVV10's median error was 14% (PBEsol 12%, LDA 10%, RPBE 21%), against our mark of 5%, and 15% for guessing that all steps are alike. It was within 7% on Cu(111), Cu(100), Al(111) and Pb(111), and 22% high on Pt(111). Those figures are for Al's first slabs, which were 18 Å thick. At 24 Å, with a denser k-mesh and wider smearing, r²SCAN+rVV10's ratio for Al(111) goes from 3% low to 7% low, which puts the wrong step lowest. In PBEsol tests, steps' energies on Cu(111), Cu(100), Ru(0001), Mo(110) and Ir(111) stayed within ±1.5% in slabs 16 to 24 Å thick. Al's were up to 17% higher at 18 Å than at 24 Å with a denser k-mesh and wider smearing. From 24 to 36 Å, four of Al's then stayed within ±3%. One on Ir(110) varied by ±9% from 18 to 30 Å, one on Pb(100) by ±10% from 18 to 24 Å, and one on Pb(111) by ±13% from 18 to 36 Å. On wide terraces of Cu and Ag, a k-mesh 1.7 times as dense each way moved them by 1 to 3%. So a ratio within about 5% of one isn't resolved.", "steps": {"the A step (close-packed, with a square microfacet)": {"vicinal_faces": ["(112)", "(335)", "(223)", "(557)"], "terraces'_widths_in_PBEsol_ang": [5.7, 7.8, 9.9, 12.0], "energies_meV_per_ang": {"r²SCAN+rVV10": [193.5, 192.5, 192.8, 191.9], "PBEsol": [183.5, 181.8, 181.5, 180.9], "RPBE": [144.6, 143.4, 142.9, 142.7], "LDA": [195.2, 193.4, 193.5, 192.7]}, "each_one's_largest_change_in_PBEsol_on_a_thinner_slab_or_a_coarser_k_mesh_meV_per_ang": [0.6, 0.2, 0.6, 0.5], "fitted_lone_step's_energy_meV_per_ang": {"r²SCAN+rVV10": "191.8 ± 0.5", "PBEsol": "180.3 ± 0.2", "RPBE": "142.1 ± 0.2", "LDA": "192.2 ± 0.6"}, "fitted_strength_of_repulsion_meV_ang": {"r²SCAN+rVV10": "55 ± 21", "PBEsol": "100 ± 9", "RPBE": "86 ± 5", "LDA": "93 ± 22"}, "sides_that_symmetry_makes_alike": 3, "share_of_the_island's_outline_percent": {"r²SCAN+rVV10": 41, "PBEsol": 44, "RPBE": 43, "LDA": 45}}, "the B step (close-packed, with a triangular microfacet)": {"vicinal_faces": ["(331)", "(221)", "(553)", "(775)"], "terraces'_widths_in_PBEsol_ang": [4.9, 7.1, 9.2, 13.4], "energies_meV_per_ang": {"r²SCAN+rVV10": [171.7, 171.6, 172.1, 169.9], "PBEsol": [173.7, 171.7, 170.7, 169.7], "RPBE": [134.0, 132.6, 131.9, 130.5], "LDA": [187.5, 184.6, 184.1, 182.8]}, "each_one's_largest_change_in_PBEsol_on_a_thinner_slab_or_a_coarser_k_mesh_meV_per_ang": [0.7, 0.7, 0.3, 0.8], "fitted_lone_step's_energy_meV_per_ang": {"r²SCAN+rVV10": "170.7 ± 1.0", "PBEsol": "169.3 ± 0.3", "RPBE": "130.5 ± 0.5", "LDA": "182.2 ± 0.6"}, "fitted_strength_of_repulsion_meV_ang": {"r²SCAN+rVV10": "33 ± 41", "PBEsol": "108 ± 9", "RPBE": "95 ± 21", "LDA": "127 ± 14"}, "sides_that_symmetry_makes_alike": 3, "share_of_the_island's_outline_percent": {"r²SCAN+rVV10": 59, "PBEsol": 54, "RPBE": 57, "LDA": 53}}, "the open step along [11-2]": {"vicinal_faces": ["(132)", "(243)", "(354)", "(465)"], "terraces'_widths_in_PBEsol_ang": [4.9, 7.3, 9.8, 12.2], "energies_meV_per_ang": {"r²SCAN+rVV10": [212.2, 208.2, 208.3, 208.7], "PBEsol": [206.3, 202.5, 201.4, 201.5], "RPBE": [162.1, 158.9, 158.2, 157.7], "LDA": [221.0, 216.7, 215.3, 215.7]}, "each_one's_largest_change_in_PBEsol_on_a_thinner_slab_or_a_coarser_k_mesh_meV_per_ang": [1.0, 0.2, 0.5, 0.2], "fitted_lone_step's_energy_meV_per_ang": {"r²SCAN+rVV10": "207.2 ± 0.9", "PBEsol": "200.1 ± 0.4", "RPBE": "156.8 ± 0.3", "LDA": "214.0 ± 0.7"}, "fitted_strength_of_repulsion_meV_ang": {"r²SCAN+rVV10": "111 ± 35", "PBEsol": "146 ± 16", "RPBE": "131 ± 7", "LDA": "161 ± 23"}, "sides_that_symmetry_makes_alike": 6, "share_of_the_island's_outline_percent": {"r²SCAN+rVV10": 0, "PBEsol": 2, "RPBE": 0, "LDA": 2}}}, "lowest_step": {"r²SCAN+rVV10": "the B step (close-packed, with a triangular microfacet)", "PBEsol": "the B step (close-packed, with a triangular microfacet)", "RPBE": "the B step (close-packed, with a triangular microfacet)", "LDA": "the B step (close-packed, with a triangular microfacet)"}, "ratios_of_energies_to_that_of_the B step (close-packed, with a triangular microfacet)": {"the A step (close-packed, with a square microfacet)": {"r²SCAN+rVV10": 1.13, "PBEsol": 1.07, "RPBE": 1.09, "LDA": 1.05}, "the open step along [11-2]": {"r²SCAN+rVV10": 1.23, "PBEsol": 1.19, "RPBE": 1.21, "LDA": 1.18}}, "island's_greatest_width_divided_by_its_least": {"r²SCAN+rVV10": 1.15, "PBEsol": 1.15, "RPBE": 1.15, "LDA": 1.15}, "bulk_lattices_ang": {"r²SCAN+rVV10": {"a": 3.47}, "PBEsol": {"a": 3.462}, "RPBE": {"a": 3.554}, "LDA": {"a": 3.426}}, "bulk_moments_muB": {"r²SCAN+rVV10": 0.73, "PBEsol": 0.63, "RPBE": 0.66, "LDA": 0.6}, "run_times": ["r²SCAN+rVV10 fit of a bulk lattice, in VASP (1 atoms): 470 s on 16 vCPUs (AMD EPYC).", "PBEsol fit of a bulk lattice, in VASP (1 atoms): 123 s on 16 vCPUs (AMD EPYC).", "RPBE fit of a bulk lattice, in VASP (1 atoms): 62 s on 16 vCPUs (Intel Xeon).", "LDA fit of a bulk lattice, in VASP (1 atoms): 122 s on 16 vCPUs (AMD EPYC).", "PBEsol relaxation of a slab, in VASP, 20 runs (4 to 30 atoms): 81 to 2,156 s each on 16 vCPUs (AMD EPYC, Intel Xeon).", "r²SCAN+rVV10 single point of a slab, in VASP, 15 runs (4 to 30 atoms): 374 to 10,462 s each on 16 vCPUs (AMD EPYC, Intel Xeon).", "PBEsol single point of a slab, in VASP, 23 runs (4 to 30 atoms): 95 to 4,698 s each on 16 vCPUs (AMD EPYC, Intel Xeon).", "RPBE single point of a slab, in VASP, 13 runs (4 to 30 atoms): 90 to 5,194 s each on 16 vCPUs (AMD EPYC, Intel Xeon).", "LDA single point of a slab, in VASP, 15 runs (4 to 30 atoms): 121 to 3,393 s each on 16 vCPUs (AMD EPYC, Intel Xeon).", "PBEsol relaxation of a slab, in VASP, 14 runs (33 to 90 atoms): 578 to 6,798 s each on 32 vCPUs (AMD EPYC, Intel Xeon).", "r²SCAN+rVV10 single point of a slab, in VASP, 9 runs (33 to 90 atoms): 8,373 to 39,219 s each on 32 vCPUs (AMD EPYC).", "PBEsol single point of a slab, in VASP, 23 runs (33 to 90 atoms): 984 to 27,249 s each on 32 vCPUs (AMD EPYC, Intel Xeon).", "RPBE single point of a slab, in VASP, 9 runs (33 to 90 atoms): 2,889 to 19,635 s each on 32 vCPUs (AMD EPYC, Intel Xeon).", "LDA single point of a slab, in VASP, 9 runs (33 to 90 atoms): 1,747 to 24,857 s each on 32 vCPUs (AMD EPYC, Intel Xeon).", "PBEsol relaxation of a slab, in VASP, which ended unfinished (90 atoms): 7,774 s on 32 vCPUs (AMD EPYC)."]}